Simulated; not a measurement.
{"subject": "A step of wet etching: the Ge–Si bond of GeHF₂–SiH₃, attacked in water by F⁻, with 3 further water molecules", "context": "The cluster is a free molecule that stands for one site of SiGe, with no lattice to hold it. The etchant is met in ammonium fluoride and buffered HF. Clusters and etchants are crossed systematically, so this needn't be a workable etch, and one step's rate isn't a film's etch rate.", "cluster_smiles": "[F][GeH:1]([F])[SiH3:2]", "etchant_smiles": "[F-:3]", "numbered_atoms": "1 is the centre, 2 leaves it, and 3 or an atom like it attacks. Protons on N, O, S and halogens are free to move, so the names are of the starting forms.", "total_charge": -1, "method": {"search": "A learned potential (OrbMol-v2), with a correction for the solvent that we fitted to DFT, searched at random for the complexes, intermediates and saddles, with protons passing directly or by way of the other molecules. It kept only paths on which the named etchant breaks the named bond, though a water may bind the centre too, and which leave the cluster's other bonds whole. So an attack by another of the molecules, on another bond or on a capping group may be faster. Most of that search ran on a quicker network that we taught to copy the potential, which then refined the lowest. All structures are closed shells, so no path by way of radicals, or of the solid's own electrons and holes, was searched.", "structures_and_vibrations": "B3LYP-D4 in PySCF, in a C-PCM continuum of water with SMD's radii (but at least 2 Å for metals), then converged the lowest candidates, followed each saddle downhill to both its ends by relaxations in short steps, and gave the vibrations, by differences of its forces. Its basis is def2-SVP on H to F, and def2-TZVP on heavier atoms without the main groups' f functions, with diffuse functions on N, chalcogens and halogens. Every structure, vibration and energy here is from DFT or beyond. ", "energies": "Final energies are single points by PySCF, in the def2-TZVPD basis with density fitting, in SMD's continuum of water at 25 °C, with SMD18's radii for Br and I and at least 2 Å for each metal. Elements past Kr have def2's scalar-relativistic core potentials, and there is no other relativity, no spin–orbit coupling and no counterpoise correction. The second continuum is C-PCM, with 1.2 times the van der Waals radii (1.32 Å for H, and at least 2.4 Å for metals) and no surface tensions. The values in a vacuum are on the same structures. There most ions with two or more negative charges don't bind their last electrons, which only the basis holds in. CCSD(T) is a composite estimate of its basis limit in a vacuum, with ωB97M-V's solvation energy added: Hartree–Fock in quadruple zeta, MP2's correlation extrapolated from triple and quadruple zeta (both by PySCF), and Psi4's DLPNO-CCSD(T) less its local MP2 in triple zeta, with its normal cut-offs, but for a tight one on pairs and looser ones on triples. The bases are jun-cc-pV(n+d)Z for H, B to F and Al to Cl, cc-pwCVnZ for the d block, and aug-cc-pwCVnZ less its highest diffuse shell for the heavier p block, with core potentials from Cu on. The d block's outer cores and the heavier p block's d shells are correlated, and other cores are frozen. On 14 small reactions of ours, the local approximation was 0.014 eV (0.6% of their mean size) from canonical CCSD(T) on average, and at most 0.04 eV (3%), and bound every complex a little too weakly.", "charges_and_bond_orders": "Charges, Wiberg's bond orders (both in intrinsic atomic orbitals) and frontier levels are ωB97M-V's in SMD. Atoms are numbered by their lines in that point's own structure, and angles are in degrees.", "free_energies": "A free energy adds to each method's energy the zero-point and thermal terms of a rigid rotor and harmonic oscillator, with Grimme's free-rotor entropy for soft modes, at 1 mol/L. Each state is the lowest arrangement that was found for it, with no symmetry number or entropy of conformers, so values are for one bond. Changes of conformer and of hydrogen bonds, the moves of protons away from an intermediate's centre or within the reactants' and products' complexes, and a metal's uptake of water are all taken to be fast.", "barriers_and_rates": "The barrier is the largest rise in free energy along the path, from the separate reactants, their complex, or any intermediate that is reached before that rise's top. B3LYP-D4, with estimated thermal terms, judges which minima off the path are so reached. But where such a minimum seemed deep enough to raise the barrier, and its way in lay within about 30 kJ/mol of that top, ωB97M-V at 25 °C settles it for all methods. Every method's barrier is along the path that is lowest by ωB97M-V, which needn't be its own lowest. Rates are Eyring's, with no tunnelling or recrossing. The continuum is that of pure water at 25 °C at every temperature, which is a rough stand-in for a hot or concentrated bath, and its own entropy is counted in the energy. Bringing molecules together costs a gas's entropy here, so a barrier from the separate reactants probably grows too fast with temperature, by roughly 15 kJ/mol in 100 K, and these rates give no reliable activation energy."}, "known_errors": "These calculations missed their check against measurements, in every method. On 31 measured rates of molecules in water, ωB97M-V's barriers are 13 kJ/mol (17%) off on average, which is over a hundredfold in rate. It orders 49 of 53 clearly different pairs of molecules' rates rightly, but its differences are about as far off as the measured ones are large. Against 19 etch rates of Si, Ge and their compounds, each taken as one site's barrier, it's 27 kJ/mol (30%) off, and orders only 16 of 21 clear pairs rightly, so it doesn't predict selectivities. Its 22 activation energies are 30 kJ/mol (51%) too low on average. No molecule tested an oxidation, fluoride's attack on Si, or any bond of Si or Ge but Si–O, and nothing tested HfO₂, ZrO₂, a low-k film or any III–V compound but AlN. For bonds of Ge, ωB97M-V rightly makes SiGe slower than Si in TMAH, but with a barrier 40 kJ/mol (46%) too high. That of Ge in H₂O₂ is 57 (83%) too high, which wrongly makes it slower than Si there, though it really etches far faster. In our own tests, three new searches in place of the one, with an earlier and less thorough way of following them up, moved 102 barriers by 4 kJ/mol (6%) on average, 13 of them by over 10, and by at most 26. Converging and vibrating the structures again in a triple-zeta basis on every atom moved 21 smaller cases' barriers by 1.2 kJ/mol (1.4%) on average, and by at most 4. The forces leave out the grid's response. Adding it, on a finer grid, moved 34 structures' free energies by 0.3 kJ/mol on average (0.4% of a typical barrier), and by at most 3.", "separate_reactants": {"about": "The zero of every level is the cluster alone at 1 mol/L, and the etchant together with its waters at 1 mol/L, each in the continuum.", "cluster": {"centre": "Ge2", "centre's_charge": 1.15, "centre's_neighbours": [{"atoms": "Ge2–Si4", "group": "SiH₃, which leaves", "length_ang": 2.399, "bond_order": 0.94, "charge": 0.45}, {"atoms": "Ge2–F1", "group": "F", "length_ang": 1.792, "bond_order": 0.61, "charge": -0.59, "hydrogen_bonds_accepted": 0, "angle_from_the_leaving_atom": 108}, {"atoms": "Ge2–F3", "group": "F", "length_ang": 1.792, "bond_order": 0.61, "charge": -0.59, "hydrogen_bonds_accepted": 0, "angle_from_the_leaving_atom": 108}, {"atoms": "Ge2–H5", "group": "H", "length_ang": 1.532, "bond_order": 0.91, "charge": -0.08, "angle_from_the_leaving_atom": 128}], "highest_filled_eV": -10.631, "lowest_empty_eV": 1.048}, "etchant_with_its_waters": {"molecules": "F⁻ + 3 H₂O", "highest_filled_eV": -11.043, "imaginary_modes_counted_as_real_per_cm": ["44i"]}}, "mechanism": "associative: the centre takes a new group, and the bond breaks afterwards", "lowest_path_found": [{"point": "the reactants' complex", "molecules": "GeSiH₄F₂ + F⁻ + 3 H₂O", "free_energy_at_25_C_kJ_per_mol": {"ωB97M-V": 33.7, "PBE0-D3(BJ)": 38.4, "r²SCAN-D4": 31.8, "LC-ωPBE-D3(BJ)": 39.3, "CCSD(T)": 44.5, "ωB97M-V in C-PCM": 17.8}, "energy_without_thermal_terms_by_ωB97M-V_kJ_per_mol": -33.7, "centre": "Ge2", "centre's_charge": 1.09, "centre's_neighbours": [{"atoms": "Ge2–Si4", "group": "SiH₃, which leaves", "length_ang": 2.374, "bond_order": 0.95, "charge": 0.45}, {"atoms": "Ge2–F1", "group": "F", "length_ang": 1.829, "bond_order": 0.55, "charge": -0.63, "hydrogen_bonds_accepted": 0, "angle_from_the_leaving_atom": 105}, {"atoms": "Ge2–F3", "group": "F", "length_ang": 1.816, "bond_order": 0.57, "charge": -0.62, "hydrogen_bonds_accepted": 0, "angle_from_the_leaving_atom": 109}, {"atoms": "Ge2–H9", "group": "H", "length_ang": 1.524, "bond_order": 0.91, "charge": -0.09, "angle_from_the_leaving_atom": 135}]}, {"point": "held point 1", "what": "No lower saddle was found for this part, in which Ge2–F5 forms. In its place this is the structure relaxed with Ge2–F5 held apart, from which DFT falls to the bonded side when it's let go.", "force_left_on_that_bond_eV_per_ang": 0.14, "free_energy_at_25_C_kJ_per_mol": {"ωB97M-V": 33.3, "PBE0-D3(BJ)": 36.1, "r²SCAN-D4": 31.9, "LC-ωPBE-D3(BJ)": 36.9, "CCSD(T)": 35.5, "ωB97M-V in C-PCM": 39.1}, "energy_without_thermal_terms_by_ωB97M-V_kJ_per_mol": -29.8, "note": "By ωB97M-V, with the thermal terms, it lies under a neighbouring minimum, and so is no barrier from that side.", "centre": "Ge2", "centre's_charge": 1.13, "centre's_neighbours": [{"atoms": "Ge2–Si4", "group": "SiH₃, which leaves", "length_ang": 2.401, "bond_order": 0.94, "charge": 0.46}, {"atoms": "Ge2–F1", "group": "F", "length_ang": 1.793, "bond_order": 0.61, "charge": -0.59, "hydrogen_bonds_accepted": 0, "angle_from_the_leaving_atom": 108}, {"atoms": "Ge2–F3", "group": "F", "length_ang": 1.802, "bond_order": 0.6, "charge": -0.58, "hydrogen_bonds_accepted": 1, "angle_from_the_leaving_atom": 108}, {"atoms": "Ge2–F5", "group": "F", "length_ang": 3.365, "bond_order": 0, "charge": -0.69, "hydrogen_bonds_accepted": 3, "angle_from_the_leaving_atom": 62}, {"atoms": "Ge2–H9", "group": "H", "length_ang": 1.532, "bond_order": 0.91, "charge": -0.08, "angle_from_the_leaving_atom": 130}]}, {"point": "intermediate 1", "what": "an adduct", "molecules": "GeSiH₄F₃⁻ + 3 H₂O", "free_energy_at_25_C_kJ_per_mol": {"ωB97M-V": 4.4, "PBE0-D3(BJ)": 10.9, "r²SCAN-D4": 1.5, "LC-ωPBE-D3(BJ)": 11.3, "CCSD(T)": 17.2, "ωB97M-V in C-PCM": -5.3}, "energy_without_thermal_terms_by_ωB97M-V_kJ_per_mol": -67.7, "centre": "Ge2", "centre's_charge": 1.12, "centre's_neighbours": [{"atoms": "Ge2–Si4", "group": "SiH₃, which leaves", "length_ang": 2.389, "bond_order": 0.94, "charge": 0.41}, {"atoms": "Ge2–F1", "group": "F", "length_ang": 1.969, "bond_order": 0.39, "charge": -0.66, "hydrogen_bonds_accepted": 1, "angle_from_the_leaving_atom": 91}, {"atoms": "Ge2–F3", "group": "F", "length_ang": 1.806, "bond_order": 0.59, "charge": -0.6, "hydrogen_bonds_accepted": 0, "angle_from_the_leaving_atom": 114}, {"atoms": "Ge2–F5", "group": "F", "length_ang": 1.947, "bond_order": 0.41, "charge": -0.66, "hydrogen_bonds_accepted": 1, "angle_from_the_leaving_atom": 92}, {"atoms": "Ge2–H9", "group": "H", "length_ang": 1.531, "bond_order": 0.9, "charge": -0.12, "angle_from_the_leaving_atom": 135}]}, {"point": "saddle 1", "what": "Between the two ends of its descents, Ge2–O8 forms.", "unstable_mode_per_cm": "48i", "that_mode_mostly_changes": ["Ge2–O8"], "free_energy_at_25_C_kJ_per_mol": {"ωB97M-V": 58.9, "PBE0-D3(BJ)": 65.7, "r²SCAN-D4": 52.9, "LC-ωPBE-D3(BJ)": 71.3, "CCSD(T)": 80.1, "ωB97M-V in C-PCM": 44.0}, "energy_without_thermal_terms_by_ωB97M-V_kJ_per_mol": -12.7, "centre": "Ge2", "centre's_charge": 1.15, "centre's_neighbours": [{"atoms": "Ge2–Si4", "group": "SiH₃, which leaves", "length_ang": 2.402, "bond_order": 0.91, "charge": 0.39}, {"atoms": "Ge2–F1", "group": "F", "length_ang": 2.045, "bond_order": 0.33, "charge": -0.66, "hydrogen_bonds_accepted": 1, "angle_from_the_leaving_atom": 80}, {"atoms": "Ge2–F3", "group": "F", "length_ang": 1.842, "bond_order": 0.52, "charge": -0.64, "hydrogen_bonds_accepted": 0, "angle_from_the_leaving_atom": 106}, {"atoms": "Ge2–F5", "group": "F", "length_ang": 1.841, "bond_order": 0.53, "charge": -0.63, "hydrogen_bonds_accepted": 0, "angle_from_the_leaving_atom": 149}, {"atoms": "Ge2–O8", "group": "OH₂", "length_ang": 2.529, "bond_order": 0.16, "charge": -0.77, "hydrogen_bonds_accepted": 0, "angle_from_the_leaving_atom": 79}, {"atoms": "Ge2–H9", "group": "H", "length_ang": 1.575, "bond_order": 0.83, "charge": -0.21, "angle_from_the_leaving_atom": 109}]}, {"point": "intermediate 2", "what": "an adduct", "molecules": "GeSiH₆OF₃⁻ + 2 H₂O", "free_energy_at_25_C_kJ_per_mol": {"ωB97M-V": 56.0, "PBE0-D3(BJ)": 64.0, "r²SCAN-D4": 47.3, "LC-ωPBE-D3(BJ)": 70.5, "CCSD(T)": 79.3, "ωB97M-V in C-PCM": 43.3}, "energy_without_thermal_terms_by_ωB97M-V_kJ_per_mol": -20.1, "centre": "Ge2", "centre's_charge": 1.15, "centre's_neighbours": [{"atoms": "Ge2–Si4", "group": "SiH₃, which leaves", "length_ang": 2.417, "bond_order": 0.9, "charge": 0.36}, {"atoms": "Ge2–F1", "group": "F", "length_ang": 1.967, "bond_order": 0.39, "charge": -0.64, "hydrogen_bonds_accepted": 1, "angle_from_the_leaving_atom": 84}, {"atoms": "Ge2–F3", "group": "F", "length_ang": 1.852, "bond_order": 0.51, "charge": -0.65, "hydrogen_bonds_accepted": 0, "angle_from_the_leaving_atom": 100}, {"atoms": "Ge2–F5", "group": "F", "length_ang": 1.904, "bond_order": 0.45, "charge": -0.62, "hydrogen_bonds_accepted": 1, "angle_from_the_leaving_atom": 160}, {"atoms": "Ge2–O8", "group": "OH₂", "length_ang": 2.322, "bond_order": 0.24, "charge": -0.72, "hydrogen_bonds_accepted": 0, "angle_from_the_leaving_atom": 86}, {"atoms": "Ge2–H9", "group": "H", "length_ang": 1.571, "bond_order": 0.83, "charge": -0.2, "angle_from_the_leaving_atom": 108}]}, {"point": "saddle 2", "what": "Between the two ends of its descents, Ge2–Si4 breaks.", "unstable_mode_per_cm": "109i", "that_mode_mostly_changes": ["Ge2–Si4"], "free_energy_at_25_C_kJ_per_mol": {"ωB97M-V": 145.8, "PBE0-D3(BJ)": 148.8, "r²SCAN-D4": 136.2, "LC-ωPBE-D3(BJ)": 165.5, "CCSD(T)": 168.2, "ωB97M-V in C-PCM": 133.7}, "energy_without_thermal_terms_by_ωB97M-V_kJ_per_mol": 81.5, "centre": "Ge2", "centre's_charge": 1.56, "centre's_neighbours": [{"atoms": "Ge2–Si4", "group": "SiH₃, which leaves", "length_ang": 3.453, "bond_order": 0.14, "charge": -0.27}, {"atoms": "Ge2–F1", "group": "F", "length_ang": 1.831, "bond_order": 0.53, "charge": -0.63, "hydrogen_bonds_accepted": 0, "angle_from_the_leaving_atom": 79}, {"atoms": "Ge2–F3", "group": "F", "length_ang": 1.788, "bond_order": 0.58, "charge": -0.6, "hydrogen_bonds_accepted": 0, "angle_from_the_leaving_atom": 171}, {"atoms": "Ge2–F5", "group": "F", "length_ang": 1.785, "bond_order": 0.59, "charge": -0.59, "hydrogen_bonds_accepted": 0, "angle_from_the_leaving_atom": 77}, {"atoms": "Ge2–O8", "group": "OH₂", "length_ang": 2.045, "bond_order": 0.4, "charge": -0.71, "hydrogen_bonds_accepted": 0, "angle_from_the_leaving_atom": 100}, {"atoms": "Ge2–H9", "group": "H", "length_ang": 1.517, "bond_order": 0.86, "charge": -0.1, "angle_from_the_leaving_atom": 73}], "other_imaginary_modes_counted_as_real_per_cm": ["45i"]}, {"point": "intermediate 3", "what": "an intermediate with the bond broken and a new group on the centre", "molecules": "GeH₃OF₃ + SiH₃⁻ + 2 H₂O", "free_energy_at_25_C_kJ_per_mol": {"ωB97M-V": 130.9, "PBE0-D3(BJ)": 129.9, "r²SCAN-D4": 118.8, "LC-ωPBE-D3(BJ)": 147.1, "CCSD(T)": 148.4, "ωB97M-V in C-PCM": 119.5}, "energy_without_thermal_terms_by_ωB97M-V_kJ_per_mol": 68.7, "centre": "Ge2", "centre's_charge": 1.62, "centre's_neighbours": [{"atoms": "Ge2–Si4", "group": "SiH₃, which leaves", "length_ang": 4.402, "bond_order": 0, "charge": -0.26}, {"atoms": "Ge2–F1", "group": "F", "length_ang": 1.831, "bond_order": 0.53, "charge": -0.64, "hydrogen_bonds_accepted": 0, "angle_from_the_leaving_atom": 141}, {"atoms": "Ge2–F3", "group": "F", "length_ang": 1.775, "bond_order": 0.61, "charge": -0.59, "hydrogen_bonds_accepted": 0, "angle_from_the_leaving_atom": 129}, {"atoms": "Ge2–F5", "group": "F", "length_ang": 1.777, "bond_order": 0.61, "charge": -0.59, "hydrogen_bonds_accepted": 0, "angle_from_the_leaving_atom": 76}, {"atoms": "Ge2–O8", "group": "OH₂", "length_ang": 2.019, "bond_order": 0.42, "charge": -0.7, "hydrogen_bonds_accepted": 0, "angle_from_the_leaving_atom": 45}, {"atoms": "Ge2–H9", "group": "H", "length_ang": 1.518, "bond_order": 0.87, "charge": -0.1, "angle_from_the_leaving_atom": 64}]}, {"point": "saddle 3", "what": "Between the two ends of its descents, H15 moves from O7 to Si4 and H18 moves from O8 to O7.", "unstable_mode_per_cm": "615i", "that_mode_mostly_changes": ["O7–H18", "O8–H18"], "free_energy_at_25_C_kJ_per_mol": {"ωB97M-V": 131.8, "PBE0-D3(BJ)": 128.3, "r²SCAN-D4": 114.4, "LC-ωPBE-D3(BJ)": 145.3, "CCSD(T)": 154.2, "ωB97M-V in C-PCM": 120.3}, "energy_without_thermal_terms_by_ωB97M-V_kJ_per_mol": 79.1, "centre": "Ge2", "centre's_charge": 1.62, "centre's_neighbours": [{"atoms": "Ge2–Si4", "group": "SiH₃, which leaves", "length_ang": 6.039, "bond_order": 0, "charge": -0.22}, {"atoms": "Ge2–F1", "group": "F", "length_ang": 1.859, "bond_order": 0.49, "charge": -0.66, "hydrogen_bonds_accepted": 0, "angle_from_the_leaving_atom": 89}, {"atoms": "Ge2–F3", "group": "F", "length_ang": 1.855, "bond_order": 0.49, "charge": -0.66, "hydrogen_bonds_accepted": 0, "angle_from_the_leaving_atom": 88}, {"atoms": "Ge2–F5", "group": "F", "length_ang": 1.787, "bond_order": 0.59, "charge": -0.6, "hydrogen_bonds_accepted": 0, "angle_from_the_leaving_atom": 132}, {"atoms": "Ge2–O8", "group": "OH₂", "length_ang": 1.835, "bond_order": 0.63, "charge": -0.75, "hydrogen_bonds_accepted": 0, "angle_from_the_leaving_atom": 19}, {"atoms": "Ge2–H9", "group": "H", "length_ang": 1.524, "bond_order": 0.86, "charge": -0.13, "angle_from_the_leaving_atom": 107}], "other_changing_bonds": [{"atoms": "Si4–H15", "length_ang": 2.152, "bond_order": 0.28}, {"atoms": "O7–H15", "length_ang": 1.055, "bond_order": 0.61}, {"atoms": "O7–H18", "length_ang": 1.238, "bond_order": 0.39}, {"atoms": "O8–H18", "length_ang": 1.178, "bond_order": 0.44}]}, {"point": "the products' complex", "molecules": "GeH₂OF₃⁻ + SiH₄ + 2 H₂O", "free_energy_at_25_C_kJ_per_mol": {"ωB97M-V": -28.4, "PBE0-D3(BJ)": -9.4, "r²SCAN-D4": -29.2, "LC-ωPBE-D3(BJ)": -16.5, "CCSD(T)": -14.2, "ωB97M-V in C-PCM": -39.5}, "energy_without_thermal_terms_by_ωB97M-V_kJ_per_mol": -91.1, "centre": "Ge2", "centre's_charge": 1.58, "centre's_neighbours": [{"atoms": "Ge2–Si4", "group": "SiH₄, which leaves", "length_ang": 4.093, "bond_order": 0, "charge": 0.57}, {"atoms": "Ge2–F1", "group": "F", "length_ang": 1.918, "bond_order": 0.42, "charge": -0.64, "hydrogen_bonds_accepted": 1}, {"atoms": "Ge2–F3", "group": "F", "length_ang": 1.866, "bond_order": 0.48, "charge": -0.67, "hydrogen_bonds_accepted": 0}, {"atoms": "Ge2–F5", "group": "F", "length_ang": 1.796, "bond_order": 0.58, "charge": -0.6, "hydrogen_bonds_accepted": 0}, {"atoms": "Ge2–O8", "group": "OH", "length_ang": 1.784, "bond_order": 0.77, "charge": -0.89, "hydrogen_bonds_accepted": 0}, {"atoms": "Ge2–H9", "group": "H", "length_ang": 1.525, "bond_order": 0.86, "charge": -0.14}]}], "barrier": {"at_25_C_kJ_per_mol": {"ωB97M-V": 145.8, "PBE0-D3(BJ)": 148.8, "r²SCAN-D4": 136.2, "LC-ωPBE-D3(BJ)": 165.5, "CCSD(T)": 168.2, "ωB97M-V in C-PCM": 139.0}, "range_over_the_methods_kJ_per_mol": 32.0, "that_range_as_percent_of_ωB97M-V's_barrier": 22, "by_ωB97M-V_it_runs": "from the separate reactants to saddle 2", "its_parts_by_ωB97M-V_kJ_per_mol": {"energy_in_a_vacuum": 48.0, "the_continuum": 33.5, "zero_point_energy": 6.2, "thermal_enthalpy": -2.6, "minus_T_times_entropy": 60.6}, "the_same_rise_by_the_structures'_B3LYP-D4_kJ_per_mol": 178.7}, "rates": [{"celsius": 25, "barrier_by_ωB97M-V_kJ_per_mol": 145.8, "log10_of_the_rate_per_second_with_1_mol_per_L_of_etchant": {"ωB97M-V": -12.7, "PBE0-D3(BJ)": -13.3, "r²SCAN-D4": -11.1, "LC-ωPBE-D3(BJ)": -16.2, "CCSD(T)": -16.7, "ωB97M-V in C-PCM": -11.6}, "log10_of_the_dilute_rate_constant_from_the_separate_reactants_by_ωB97M-V_L_per_mol_s": -12.7}, {"celsius": 80, "barrier_by_ωB97M-V_kJ_per_mol": 156.5, "log10_of_the_rate_per_second_with_1_mol_per_L_of_etchant": {"ωB97M-V": -10.3, "PBE0-D3(BJ)": -10.7, "r²SCAN-D4": -8.9, "LC-ωPBE-D3(BJ)": -13.2, "CCSD(T)": -13.6, "ωB97M-V in C-PCM": -8.5}}], "another_path": {"mechanism": "associative: the centre takes a new group, and the bond breaks afterwards", "points": ["the reactants' complex", "held point 1", "intermediate 1", {"point": "saddle 4", "what": "Between the two ends of its descents, Ge2–O8 forms, Ge2–Si4 breaks and H17 moves from O8 to Si4.", "unstable_mode_per_cm": "170i", "that_mode_mostly_changes": ["Si4–H17", "Ge2–Si4"], "free_energy_at_25_C_kJ_per_mol": {"ωB97M-V": 150.4, "PBE0-D3(BJ)": 150.2, "r²SCAN-D4": 135.8, "LC-ωPBE-D3(BJ)": 168.0, "CCSD(T)": 174.4, "ωB97M-V in C-PCM": 137.2}, "energy_without_thermal_terms_by_ωB97M-V_kJ_per_mol": 85.0, "centre": "Ge2", "centre's_charge": 1.54, "centre's_neighbours": [{"atoms": "Ge2–Si4", "group": "SiH₃, which leaves", "length_ang": 3.341, "bond_order": 0.16, "charge": -0.2}, {"atoms": "Ge2–F1", "group": "F", "length_ang": 1.786, "bond_order": 0.6, "charge": -0.59, "hydrogen_bonds_accepted": 0, "angle_from_the_leaving_atom": 169}, {"atoms": "Ge2–F3", "group": "F", "length_ang": 1.846, "bond_order": 0.51, "charge": -0.65, "hydrogen_bonds_accepted": 0, "angle_from_the_leaving_atom": 88}, {"atoms": "Ge2–F5", "group": "F", "length_ang": 1.884, "bond_order": 0.46, "charge": -0.62, "hydrogen_bonds_accepted": 1, "angle_from_the_leaving_atom": 89}, {"atoms": "Ge2–O8", "group": "OH₂", "length_ang": 1.917, "bond_order": 0.52, "charge": -0.69, "hydrogen_bonds_accepted": 0, "angle_from_the_leaving_atom": 68}, {"atoms": "Ge2–H9", "group": "H", "length_ang": 1.526, "bond_order": 0.86, "charge": -0.1, "angle_from_the_leaving_atom": 77}], "other_changing_bonds": [{"atoms": "Si4–H17", "length_ang": 2.214, "bond_order": 0.21}, {"atoms": "O8–H17", "length_ang": 1.038, "bond_order": 0.63}]}, "the products' complex"], "barrier_at_25_C_kJ_per_mol": {"ωB97M-V": 150.4, "PBE0-D3(BJ)": 150.2, "r²SCAN-D4": 135.8, "LC-ωPBE-D3(BJ)": 168.0, "CCSD(T)": 174.4, "ωB97M-V in C-PCM": 142.5}}, "other_minima": [{"point": "intermediate 4", "what": "an adduct", "molecules": "GeSiH₅OF₂⁻ + HF + 2 H₂O", "free_energy_at_25_C_kJ_per_mol": {"ωB97M-V": 21.4, "PBE0-D3(BJ)": 19.0, "r²SCAN-D4": 13.1, "LC-ωPBE-D3(BJ)": 23.4, "CCSD(T)": 32.1, "ωB97M-V in C-PCM": 5.5}, "energy_without_thermal_terms_by_ωB97M-V_kJ_per_mol": -49.3, "centre": "Ge2", "centre's_charge": 1.09, "centre's_neighbours": [{"atoms": "Ge2–Si4", "group": "SiH₃, which leaves", "length_ang": 2.39, "bond_order": 0.94, "charge": 0.4}, {"atoms": "Ge2–F1", "group": "F", "length_ang": 1.991, "bond_order": 0.36, "charge": -0.66, "hydrogen_bonds_accepted": 1, "angle_from_the_leaving_atom": 88}, {"atoms": "Ge2–F3", "group": "F", "length_ang": 1.926, "bond_order": 0.43, "charge": -0.69, "hydrogen_bonds_accepted": 0, "angle_from_the_leaving_atom": 96}, {"atoms": "Ge2–O8", "group": "OH", "length_ang": 1.841, "bond_order": 0.68, "charge": -0.84, "hydrogen_bonds_accepted": 1, "angle_from_the_leaving_atom": 117}, {"atoms": "Ge2–H9", "group": "H", "length_ang": 1.537, "bond_order": 0.9, "charge": -0.13, "angle_from_the_leaving_atom": 128}]}], "net_reaction": {"about": "That bond's reaction with the neutral reagent, between separate molecules in the continuum with no explicit water, each at 1 mol/L but for water, which is pure. Against eight measured equilibria, ωB97M-V's net reactions are 28 kJ/mol (109%) too favourable for the four in which HF replaces a borate's OH, and 6 (47%) off on average for the rest. Against the NBS tables (Wagman et al., J. Phys. Chem. Ref. Data 11, Suppl. 2, 1982), ωB97M-V in SMD hydrates a lone HF 14 kJ/mol (43%) too weakly, and a water 4 kJ/mol (16%) too strongly, which by itself makes the side with HF too high.", "smiles": "F + [F][GeH]([F])[SiH3] >> [F][GeH]([F])[F] + [SiH4]", "free_energy_at_25_C_kJ_per_mol": {"ωB97M-V": -46.9, "PBE0-D3(BJ)": -32.7, "r²SCAN-D4": -47.9, "LC-ωPBE-D3(BJ)": -40.2, "CCSD(T)": -40.5, "ωB97M-V in C-PCM": -40.7}, "energy_without_thermal_terms_by_ωB97M-V_kJ_per_mol": -39.6}, "other_saddles_or_held_points": {"about": "These are the structures' own B3LYP-D4 energies, with no thermal terms, above the reactants' complex. None is on the paths above.", "list": [{"between": ["the reactants' complex", "intermediate 4"], "is_a_saddle": true, "energy_kJ_per_mol": 38.3, "changing_bonds_ang": ["Ge–O 2.30"]}, {"between": ["the products' complex", "intermediate 2"], "is_a_saddle": true, "energy_kJ_per_mol": 153.7, "changing_bonds_ang": ["Ge–Si 3.40", "Si–H 2.37"]}, {"between": ["the products' complex", "an intermediate with the bond broken and a new group on the centre"], "is_a_saddle": true, "energy_kJ_per_mol": 155.6, "changing_bonds_ang": ["Si–H 3.07", "O–H 1.48", "O–H 1.05"]}, {"between": ["intermediate 4", "an intermediate with the bond broken and a new group on the centre"], "is_a_saddle": true, "energy_kJ_per_mol": 157.6, "changing_bonds_ang": ["Ge–Si 3.34", "Ge–F 2.00", "F–H 1.42", "O–H 1.04"]}, {"between": ["intermediate 1", "an intermediate with the bond broken and a new group on the centre"], "is_a_saddle": true, "energy_kJ_per_mol": 161.4, "changing_bonds_ang": ["Ge–Si 3.52", "O–H 1.45", "O–H 1.06"]}]}, "starts_in_the_search": 7472, "doubts": ["Some of these results are doubtful; see the notes after them."], "series": ["Ge–SiH₃, with H or F on the centre, in which what changes is the number of F groups on the centre", "GeHF₂–SiH₃ with each etchant"], "structures_ang": {"the separate cluster": ["F -2.261 0.226 0.529", "Ge -0.647 0.895 0.132", "F -0.197 1.539 1.743", "Si 0.812 -0.946 -0.356", "H -0.934 2.135 -0.721", "H 2.183 -0.404 -0.483", "H 0.347 -1.556 -1.623", "H 0.698 -1.888 0.780"], "the reactants' complex": ["F 2.416 -1.326 -1.614", "Ge 0.724 -0.659 -1.422", "F 0.428 -0.620 -3.213", "Si 1.012 1.570 -0.656", "F -2.639 -0.031 0.924", "O -1.731 0.122 -1.415", "O 1.497 -0.836 1.250", "O -0.851 -0.644 2.596", "H -0.035 -1.886 -0.930", "H 2.449 1.805 -0.378", "H 0.557 2.488 -1.730", "H 0.203 1.776 0.564", "H -1.958 0.996 -1.765", "H -2.114 0.091 -0.474", "H 0.648 -0.786 1.763", "H 1.778 -1.760 1.323", "H -0.808 0.080 3.239", "H -1.577 -0.378 1.939"], "held point 1": ["F -1.334 -0.753 3.525", "Ge -0.627 -0.050 2.035", "F -1.589 1.473 1.980", "Si -1.284 -1.412 0.169", "F 0.811 0.553 -0.948", "O 2.743 -0.625 0.323", "O -0.552 2.722 -0.471", "O 0.382 -0.607 -3.224", "H 0.770 0.408 2.463", "H -0.116 -2.175 -0.311", "H -2.310 -2.335 0.714", "H -1.882 -0.535 -0.856", "H 2.512 -0.575 1.262", "H 1.992 -0.163 -0.145", "H -0.028 1.895 -0.655", "H -1.032 2.518 0.348", "H 0.559 -0.146 -2.356", "H 0.988 -0.192 -3.854"], "intermediate 1": ["F -0.870 -1.653 -1.556", "Ge 0.245 -0.030 -1.544", "F 0.668 -0.398 -3.261", "Si 1.727 -1.018 0.049", "F 1.345 1.570 -1.677", "O -0.831 0.705 1.872", "O 0.529 2.846 0.644", "O -2.260 -1.359 0.707", "H -1.021 0.827 -1.465", "H 2.744 -1.786 -0.717", "H 0.991 -1.945 0.942", "H 2.408 0.025 0.851", "H -0.292 0.269 2.549", "H -1.343 -0.025 1.445", "H 0.055 2.082 1.038", "H 0.884 2.496 -0.199", "H -1.821 -1.534 -0.159", "H -3.157 -1.071 0.481"], "saddle 1": ["F 0.716 0.222 -1.620", "Ge 0.702 1.768 -0.282", "F 2.025 2.525 -1.316", "Si 1.792 0.085 1.040", "F -0.720 2.253 -1.345", "O -0.672 -1.966 -1.782", "O -2.105 -1.609 0.493", "O -1.247 0.908 1.080", "H 0.465 3.043 0.612", "H 1.004 -1.170 1.096", "H 3.132 -0.226 0.472", "H 1.993 0.570 2.436", "H -0.041 -2.700 -1.737", "H -1.993 1.492 0.875", "H -1.780 -2.221 1.170", "H -1.584 -1.828 -0.324", "H -0.117 -1.140 -1.733", "H -1.571 -0.006 0.865"], "intermediate 2": ["F 0.676 0.675 -1.088", "Ge 1.209 -0.656 0.259", "F 2.673 -1.134 -0.770", "Si 2.096 1.272 1.416", "F 0.066 -1.732 -0.820", "O -2.416 -1.256 -1.717", "O -1.893 1.305 -0.729", "O -0.797 -0.139 1.308", "H 1.259 -1.869 1.255", "H 3.259 1.852 0.687", "H 1.077 2.346 1.563", "H 2.565 0.912 2.786", "H -2.411 -1.352 -2.681", "H -1.493 -1.465 -1.434", "H -2.272 0.504 -1.156", "H -0.946 1.255 -0.993", "H -1.331 0.431 0.694", "H -1.321 -0.948 1.422"], "saddle 2": ["F -1.271 -2.687 -0.246", "Ge -0.413 -1.304 0.593", "F 0.374 -2.377 1.787", "Si -1.979 0.347 -2.004", "F 0.826 -1.311 -0.692", "O 3.314 0.045 1.147", "O -0.191 2.315 0.040", "O 0.665 0.236 1.397", "H -1.664 -0.655 1.155", "H -3.295 -0.335 -1.647", "H -1.534 -0.616 -3.098", "H -2.560 1.424 -2.917", "H 3.713 -0.411 1.906", "H 3.546 -0.504 0.382", "H -0.729 1.720 -0.569", "H -0.849 2.851 0.510", "H 0.391 1.103 0.960", "H 1.658 0.158 1.295"], "intermediate 3": ["F -1.098 -4.055 0.481", "Ge -0.866 -2.252 0.702", "F -0.170 -2.536 2.310", "Si -1.471 1.545 -1.440", "F 0.392 -2.250 -0.553", "O 2.131 0.248 1.525", "O 1.909 1.605 -0.813", "O -0.397 -0.321 1.056", "H -2.308 -1.861 0.436", "H -2.903 1.050 -1.290", "H -1.323 1.312 -2.937", "H -1.761 3.038 -1.480", "H 2.709 -0.522 1.410", "H 2.214 0.768 0.685", "H 0.924 1.513 -0.884", "H 2.062 2.562 -0.769", "H -0.615 0.303 0.275", "H 0.572 -0.148 1.286"], "saddle 3": ["F -1.552 1.624 2.432", "Ge -0.980 2.574 0.940", "F -0.562 3.372 -0.681", "Si 1.620 -2.477 -1.109", "F -2.640 3.218 0.777", "O -0.850 -1.333 1.386", "O 0.713 0.523 -1.775", "O -0.758 0.964 0.088", "H 0.089 3.339 1.710", "H 3.028 -2.853 -0.672", "H 1.358 -3.658 -2.033", "H 0.894 -3.043 0.116", "H -0.813 0.130 0.650", "H -0.213 -1.919 0.931", "H 1.045 -0.466 -1.617", "H 0.208 0.503 -2.606", "H -0.533 -1.285 2.302", "H -0.053 0.787 -0.839"], "the products' complex": ["F 0.522 -1.363 -1.537", "Ge -0.031 0.374 -2.135", "F -0.631 1.984 -2.861", "Si 0.603 1.928 1.598", "F -0.462 -0.425 -3.684", "O 0.999 -2.258 0.922", "O -1.634 -1.439 1.094", "O -1.370 0.426 -0.957", "H 1.389 0.898 -1.949", "H 1.296 0.707 1.122", "H -0.715 1.568 2.171", "H 1.430 2.577 2.647", "H -2.194 -2.194 0.858", "H 0.940 -1.913 0.000", "H -1.388 -0.317 -0.308", "H -0.722 -1.811 1.159", "H 0.423 2.871 0.468", "H 1.546 -1.611 1.393"], "saddle 4": ["F -0.472 -1.524 2.188", "Ge -1.098 -0.902 0.635", "F -2.624 -0.258 1.449", "Si -1.946 0.806 -2.109", "F 0.528 -1.372 -0.193", "O 2.974 -1.153 0.875", "O 2.045 1.396 0.958", "O -0.458 0.904 0.693", "H -1.857 -1.929 -0.200", "H -3.428 0.487 -2.116", "H -1.470 -0.193 -3.148", "H -1.958 2.061 -2.961", "H 2.087 -1.389 0.520", "H 3.020 -1.575 1.746", "H 2.511 0.519 0.963", "H 2.402 1.875 0.194", "H -0.816 1.179 -0.242", "H 0.563 1.068 0.748"], "intermediate 4": ["F -0.030 -1.762 -0.989", "Ge 1.630 -0.737 -0.595", "F 3.227 0.197 -0.058", "Si 0.626 1.136 -1.689", "F -1.156 2.370 2.078", "O -2.447 -1.089 -0.200", "O -1.161 -0.046 1.971", "O 1.227 -0.997 1.183", "H 2.446 -1.876 -1.225", "H 0.369 0.786 -3.110", "H 1.494 2.340 -1.639", "H -0.670 1.442 -1.033", "H -2.784 -0.410 -0.803", "H -1.566 -1.351 -0.571", "H -1.155 1.352 2.015", "H -1.739 -0.363 1.230", "H 1.943 -0.610 1.713", "H -0.255 -0.380 1.721"]}, "notes_on_the_results": {"doubts": ["The structures' own method gives a barrier 33 kJ/mol higher, so ωB97M-V's own saddle may lie elsewhere."]}, "run_times": ["search by a learned potential (OrbMol-v2) plus a model of solvation, 2 runs (10 to 18 atoms): 170 to 975 s each on 16 vCPUs (Intel Xeon).", "convergence of saddles, with the descents to their ends, by B3LYP-D4 in C-PCM water, in PySCF, 9 runs (18 atoms): 223 to 1,028 s each on 8 vCPUs (AMD EPYC, Intel Xeon).", "relaxation of the lowest candidates by B3LYP-D4 in C-PCM water, in PySCF, 6 runs (18 atoms): 144 to 322 s each on 8 vCPUs (AMD EPYC, Intel Xeon).", "vibrations by B3LYP-D4 in C-PCM water, in PySCF, 11 runs (18 atoms): 213 to 445 s each on 16 vCPUs (AMD EPYC, Intel Xeon).", "def2-TZVPD single points in PySCF, in four functionals in SMD water, and in ωB97M-V also in C-PCM and a vacuum, 20 runs (2 to 18 atoms): 11 to 459 s each on 4 vCPUs (AMD EPYC, Intel Xeon).", "search by a learned potential (OrbMol-v2) plus a model of solvation, 4 runs (2 to 8 atoms): 11 to 19 s each on 4 vCPUs (AMD EPYC).", "relaxation of the lowest candidates by B3LYP-D4 in C-PCM water, in PySCF, 5 runs (2 to 10 atoms): 12 to 149 s each on 4 vCPUs (AMD EPYC, Intel Xeon).", "vibrations by B3LYP-D4 in C-PCM water, in PySCF, 5 runs (2 to 10 atoms): 7 to 81 s each on 4 vCPUs (AMD EPYC, Intel Xeon)."]}